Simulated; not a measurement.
{"formula": "YV6Sn6", "space_group": "P6/mmm", "property": "Mössbauer parameters", "of": {"nucleus": "119Sn"}, "method": {"name": "r²SCAN", "program": "dft", "known_error": "In our tests its isomer shifts missed 27 measured ones by 0.12 mm/s on average, and its splittings were typically a quarter off, and too large for tin(II)."}, "notes": ["The parameters are for atoms at rest. Velocities are for the γ ray of 23.87 keV. The splitting has the sign of eQVzz, for the excited level's tabulated quadrupole moment Q of −132 mb (Stone, IAEA, INDC(NDS)-0833, 2021). A site's number counts its element's sites in the structure's order.", "The isomer shift is against CaSnO₃ or SnO₂, from the density at the nucleus by a straight line that is fitted to the measured shifts of 27 sites. How well it ranks similar crystals hasn't been tested.", "Spin–orbit coupling is left out, which can move the gradients at and beside Sn. In our tests it moved some heavy elements' by next to nothing, and Bi's in Bi₂Se₃ by over half.", "The remaining notes are on the crystal's structure and ground state.", "r²SCAN puts grey tin, the reference for Sn, about 0.1 eV per atom too far below white tin, the metal (against the real difference in Mehl et al., arXiv:2010.07168). So a metal's formation energy can be about 0.1 eV too high for each Sn atom, as our fit to measured intermetallics also finds, with a wide scatter. That changes its energy above the hull only where elemental Sn is a competing phase."], "values": {"sites": {"Sn1": {"isomer_shift_mm_per_s": 1.7, "quadrupole_splitting_mm_per_s": 1.55, "Vzz_1e21_V_per_m2": -18.7, "asymmetry": 0, "Vzz_axis": "along c"}, "Sn2": {"isomer_shift_mm_per_s": 1.91, "quadrupole_splitting_mm_per_s": 2.15, "Vzz_1e21_V_per_m2": -25.9, "asymmetry": 0, "Vzz_axis": "along c"}, "Sn3": {"isomer_shift_mm_per_s": 1.75, "quadrupole_splitting_mm_per_s": -1.03, "Vzz_1e21_V_per_m2": 12.4, "asymmetry": 0, "Vzz_axis": "along c (along its bonds to Sn and Y)"}}, "mean_isomer_shift_mm_per_s": 1.79}, "structure": {"cell": {"a": 5.477, "c": 9.219}, "sites": [["Y", "1a", 0, 0, 0], ["V", "6i", 0.5, 0, 0.2486], ["Sn", "2c", "1/3", "2/3", 0], ["Sn", "2d", "1/3", "2/3", 0.5], ["Sn", "2e", 0, 0, 0.3296]], "relaxed_in": "r²SCAN", "starting_structure": "a calculated one from the Materials Project"}, "ground_state": {"method": "r²SCAN", "program": "dft", "energy_above_hull_meV_per_atom": 8, "magnetic_order": "none"}, "notes_on_the_results": {"notes": ["By Löwdin's projections, Sn1's valence shell holds 1.33 s and 3.10 p electrons, of which the p orbital along the axis of Vzz holds 1.17 electrons, and the two across it 0.97 each on average; Sn2's valence shell holds 1.44 s and 2.84 p electrons, of which the p orbital along the axis of Vzz holds 1.16 electrons, and the two across it 0.84 each on average; Sn3's valence shell holds 1.41 s and 3.03 p electrons, of which the p orbital along the axis of Vzz holds 0.92 electrons, and the two across it 1.06 each on average. These counts move charge from anions to cations, so they compare only between sites with like neighbours, and to about 0.03 electron. In our tests such counts followed large changes of a gradient, but not always those of about 10%. In a few test crystals an s electron was worth about +3.6 mm/s of shift, and a p electron −0.4."]}, "run_times": {"this_property": ["r²SCAN single point with electric field gradients (13 atoms, 1,008 k-points): 8 s on 16 vCPUs (AMD EPYC).", "r²SCAN single point with electric field gradients (13 atoms, 486 k-points): 19 s on 4 vCPUs (AMD EPYC).", "r²SCAN single point (13 atoms, 486 k-points): 20 s on 4 vCPUs (AMD EPYC).", "Together these used 4.7 vCPU-minutes."]}}